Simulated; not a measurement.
{"formula": "Cr5Rh6Pd", "space_group": "Immm", "property": "Bader charges", "method": {"name": "r²SCAN, with Bader's analysis of the density", "program": "our DFT code", "known_error": "In our tests on over 100 crystals, our DFT code's and VASP's mean charges of an element differed by 0.01 e in the median, and by about 0.3 e at most, in perchlorates, where our DFT code's match a calculation with all the electrons."}, "notes": ["Sites are numbered by element in the order of the structure's list, and are given only where an element's atoms differ by 0.05 e or more.", "A Bader charge is not an oxidation state: in a salt it's usually smaller, and in an alloy it also counts how the atoms share the space.", "Our own script averages the atoms' charges, and gives any maximum of the density on a bond between two like atoms of a non-metal or metalloid to those atoms.", "Electrons between the atoms, as in an electride, count as an atom's unless the density has a maximum there.", "The remaining notes are on the crystal's structure and ground state.", "r²SCAN puts the magnetic metals Cr, Fe and Co too low in energy beside many of their compounds, so one that has been made can seem unstable, most of all where that element is among its competing phases.", "r²SCAN can give a metal moments that are too large, or that the real one lacks, and can choose the wrong order.", "r²SCAN's large moments on Cr made several metals' volumes over 5% too large in our tests."], "structure": {"cell": {"a": 3.831, "b": 7.445, "c": 11.525}, "sites": [["Cr", "2a", 0, 0, 0], ["Cr", "4i", 0, 0, 0.3337], ["Cr", "4j", 0.5, 0, 0.1662], ["Rh", "4h", 0, 0.2577, 0.5], ["Rh", "8l", 0, 0.2467, 0.1671], ["Pd", "2d", 0.5, 0, 0.5]], "relaxed_in": "r²SCAN", "starting_structure": "a calculated one from the Alexandria database"}, "values": {"mean_charges_e": {"Cr": 0.85, "Rh": -0.65, "Pd": -0.36}, "charges_of_unlike_sites_e": {"Cr1": 0.82, "Cr2": 0.89, "Cr3": 0.82, "Rh1": -0.6, "Rh2": -0.67}, "mean_basin_volumes_Å3": {"Cr": 10.3, "Rh": 16.3, "Pd": 15.1}}, "ground_state": {"method": "r²SCAN", "program": "our DFT code", "energy_above_hull_meV_per_atom": 22, "magnetic_order": "antiferromagnetic"}, "run_times": {"this_property": ["Our DFT code, r²SCAN single point with Bader charges (24 atoms, 270 k-points, spin-polarised): 62 s on 16 vCPUs (AMD EPYC)."]}}